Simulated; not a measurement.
{"formula": "Ti5Ni2Ge", "space_group": "I4/mcm", "property": "Bader charges", "method": {"name": "r²SCAN, with Bader's analysis of the density", "program": "our DFT code", "known_error": "In our tests on over 100 crystals, our DFT code's and VASP's mean charges of an element differed by 0.01 e in the median, and by about 0.3 e at most, in perchlorates, where our DFT code's match a calculation with all the electrons."}, "notes": ["A Bader charge is not an oxidation state: in a salt it's usually smaller, and in an alloy it also counts how the atoms share the space.", "Our own script averages the atoms' charges, and gives any maximum of the density on a bond between two like atoms of a non-metal or metalloid to those atoms.", "Electrons between the atoms, as in an electride, count as an atom's unless the density has a maximum there."], "values": {"mean_charges_e": {"Ti": 1.07, "Ni": -1.62, "Ge": -2.1}, "mean_basin_volumes_Å3": {"Ti": 12.0, "Ni": 18.4, "Ge": 24.1}}, "structure": {"cell": {"a": 6.174, "c": 12.665}, "sites": [["Ti", "4c", 0, 0, 0], ["Ti", "16l", 0.157, 0.657, 0.1534], ["Ni", "8h", 0.3658, 0.8658, 0], ["Ge", "4a", 0, 0, 0.25]], "relaxed_in": "r²SCAN", "starting_structure": "a calculated one from the Alexandria database"}, "ground_state": {"method": "r²SCAN", "program": "our DFT code", "energy_above_hull_meV_per_atom": 69, "magnetic_order": "none"}, "run_times": {"this_property": ["Our DFT code, r²SCAN single point with Bader charges (16 atoms, 392 k-points): 68 s on 4 vCPUs (Intel Xeon)."]}}